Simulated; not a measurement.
{"formula": "MgCdTe2", "space_group": "Pm", "property": "dielectric response", "method": {"name": "r²SCAN perturbation theory for the field, and r²SCAN+rVV10 finite displacements for the vibrations, at 0 K", "program": "dft", "known_error": "In our tests against measurements, in r²SCAN, electronic permittivities of main-group and closed-shell compounds were typically 4% too high (65 crystals), and static ones under 20 were 4% off (85, mostly measured at room temperature)."}, "notes": ["The indices and the reflectance, at normal incidence, hold well below the gap and above the vibrations, and the polarisability is by Clausius and Mossotti's relation. A single permittivity is a mean over directions, and the single index and the reflectance follow from the mean electronic permittivity. The principal indices are listed lowest first, and the birefringence is their spread.", "Tensors have x along a and y in the plane of a and b, and a Born tensor is that of the atom at its site's listed position, with a row for each direction of the field. An element's sites are numbered in the structure's order.", "The listed frequencies are harmonic, at Γ and transverse, with each degenerate set given once. Stability away from Γ wasn't calculated.", "The static permittivity is for a cell that keeps its shape, so it leaves out any part from a piezoelectric strain.", "The values leave out spin–orbit coupling.", "The remaining notes are on the crystal's structure and ground state.", "The gap in r²SCAN+rVV10 is typically 20 to 30% too narrow, by our tests.", "With spin–orbit coupling a gap in r²SCAN+rVV10 is usually too narrow, so it needn't be nearer the real one than the gap without."], "caution": "The crystal's structure or ground state is in some doubt; see the notes after the results.", "values": {"static_permittivity": 8.25, "electronic_permittivity": 5.92, "ionic_permittivity": 2.33, "refractive_index": 2.43, "principal_refractive_indices": [2.36, 2.433, 2.506], "birefringence": 0.146, "reflectance_below_the_gap": 0.174, "electronic_polarisability_Å3_per_formula_unit": 20.3, "static_permittivity_tensor": [[7.4, 0, 0.16], [0, 9.14, 0], [0.16, 0, 8.22]], "electronic_permittivity_tensor": [[5.58, 0, -0.06], [0, 6.28, 0], [-0.06, 0, 5.91]], "born_charges_e": [{"site": "Mg1", "mean": 1.8, "tensor": [[2.05, 0, 0.45], [0, 1.94, 0], [0.43, 0, 1.4]]}, {"site": "Mg2", "mean": 1.47, "tensor": [[1.1, 0, 0.04], [0, 2.03, 0], [0.06, 0, 1.28]]}, {"site": "Cd1", "mean": 2.0, "tensor": [[1.35, 0, 0.06], [0, 2.27, 0], [0.08, 0, 2.38]]}, {"site": "Cd2", "mean": 2.01, "tensor": [[1.94, 0, -0.38], [0, 2.22, 0], [-0.39, 0, 1.87]]}, {"site": "Te1", "mean": -1.65, "tensor": [[-1.38, 0, -0.47], [0, -2.0, 0], [-0.34, 0, -1.56]]}, {"site": "Te2", "mean": -2.07, "tensor": [[-1.9, 0, 0.06], [0, -2.21, 0], [0.06, 0, -2.08]]}, {"site": "Te3", "mean": -1.72, "tensor": [[-1.91, 0, -0.03], [0, -1.97, 0], [-0.1, 0, -1.27]]}, {"site": "Te4", "mean": -1.85, "tensor": [[-1.24, 0, 0.25], [0, -2.28, 0], [0.2, 0, -2.02]]}], "infrared_active_frequencies_cm-1": [22, 29, 47, 49, 60, 76, 105, 110, 115, 126, 136, 138, 140, 148, 150, 206, 222, 237, 259, 259, 273], "permittivity_that_each_adds": [0.0, 0.0, 0.02, 0.07, 0.05, 0.01, 0.03, 0.04, 0.04, 0.01, 0.28, 0.16, 0.4, 0.23, 0.12, 0.02, 0.25, 0.4, 0.0, 0.08, 0.12], "other_optical_frequencies_cm-1": [], "highest_polar_longitudinal_frequency_cm-1": 283}, "structure": {"cell": {"a": 7.862, "b": 4.66, "c": 7.87, "beta": 108.48}, "sites": [["Mg", "1a", 0, 0, 0], ["Mg", "1b", 0.2502, 0.5, 0.2663], ["Cd", "1a", 0.5095, 0, 0.5082], ["Cd", "1b", 0.5025, 0.5, 0.003], ["Te", "1a", 0.1188, 0, 0.3823], ["Te", "1a", 0.6288, 0, 0.8831], ["Te", "1b", 0.1217, 0.5, 0.8805], ["Te", "1b", 0.6395, 0.5, 0.3842]], "relaxed_in": "r²SCAN+rVV10", "starting_structure": "a calculated one from the Alexandria database"}, "ground_state": {"method": "r²SCAN+rVV10", "program": "dft", "energy_above_hull_meV_per_atom": 71, "magnetic_order": "none"}, "notes_on_the_results": {"notes": ["Of the 2.33 that the ions add to the mean permittivity, 0.40 comes from the vibration at 140 cm⁻¹ (kinetic energy 50% Cd and 50% Te), 0.40 from that at 237 cm⁻¹ (86% Mg and 14% Te) and 0.28 from that at 136 cm⁻¹ (54% Cd and 45% Te). The polar vibrations' mean frequency, weighted by what each adds and taken over inverse squares, is 150 cm⁻¹. That leaves out those under 60 cm⁻¹, which together add only 0.10.", "The lowest optical vibration's kinetic energy is 58% Te and 36% Cd, and the highest one's 91% Mg.", "The remaining notes are on the crystal's structure and ground state.", "Another structure of this formula, one from the Materials Project in space group R3m, lies 68 meV per atom below the crystal."]}, "run_times": {"this_property": ["r²SCAN+rVV10 finite-difference Γ-point phonons with their ground state (8 atoms, 54 k-points): 83 s on 16 vCPUs (AMD EPYC).", "r²SCAN DFPT permittivity and Born charges with their ground state (8 atoms, 54 k-points, 128-point k-mesh for the density and further k-points of its own for the field's response): 2.1 min on 16 vCPUs (AMD EPYC).", "Together these used 56 vCPU-minutes."]}}